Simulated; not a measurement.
{"formula": "CeNiUO6", "space_group": "P-31c", "property": "refractive index and optical absorption", "method": {"name": "r²SCAN+U by independent particles, moved to HSE06's gap, without excitons, local fields, phonons or spin–orbit coupling", "program": "dft", "known_error": "We have no test on magnets, and in our tests on 54 other crystals with direct gaps over 1.2 eV, it missed the refractive index measured below the gap by 3% on average."}, "notes": ["Spin–orbit coupling, which is left out, narrows the band gap by an estimated 0.19 eV, and may move the onsets by as much.", "The onsets share the error of HSE06's gap. In our tests on 44 magnetic insulators of 3d metals, HSE06 missed the measured gap, mostly an edge of absorption, by 0.7 eV on average, and was usually too wide.", "The remaining notes are on the crystal's structure and ground state.", "In our tests on oxides of divalent Mn or Ni, the gap in r²SCAN with a U was mostly too narrow, by up to 1.8 eV.", "With spin–orbit coupling a gap in r²SCAN+U is usually too narrow, so it needn't be nearer the real one than the gap without.", "r²SCAN+U can choose the wrong magnetic order, or give one to a crystal that really has none."], "caution": "The crystal's structure or ground state is in some doubt; see the notes after the results.", "values": {"refractive_index_at_long_wavelengths": 2.27, "electronic_permittivity": 5.15, "refractive_index_at_589_nm": 2.39, "birefringence_at_long_wavelengths": 0.015, "birefringence_at_589_nm": 0.003, "abbe_number": 12, "onset_of_direct_absorption_at_1_per_μm_eV": 3.12, "onset_above_band_gap_eV": 0.11, "onset_of_direct_absorption_at_10_per_μm_eV": 3.19, "direct_absorption_at_589_nm_per_μm": 0, "efficiency_of_an_ideal_solar_cell_0.5_μm_thick_by_direct_absorption_percent": 3.5}, "structure": {"cell": {"a": 5.296, "c": 10.03}, "sites": [["Ce", "2b", 0, 0, 0], ["Ni", "2c", "1/3", "2/3", 0.25], ["U", "2d", "2/3", "1/3", 0.25], ["O", "12i", -0.0008, 0.3441, 0.636]], "relaxed_in": "r²SCAN+U (U = 1 eV on Ce, 2.4 eV on Ni and 1 eV on uranium)", "starting_structure": "a calculated one from the Alexandria database"}, "ground_state": {"method": "r²SCAN+U", "program": "dft", "energy_above_hull_meV_per_atom": 66, "magnetic_order": "ferromagnetic", "kind_of_order_is_decided_in_this_method": false}, "notes_on_the_results": {"notes": ["Every transition is moved up by 1.30 eV, which makes the least direct gap 3.02 eV, as in HSE06. That is also its band gap, to within 0.02 eV.", "The transition across r²SCAN+U's least direct gap, at M, is forbidden or nearly so: its Kane energy 2|p|²/m is under 0.01 eV. No transition at that point up to 3.0 eV higher has a mean Kane energy of 1 eV.", "The polarisations' onsets lie close together: their spread, from where one reaches 1 per μm to where all do, is 0.04 eV.", "Up to 10 eV, the mean ε₂, smoothed by 0.1 eV, has peaks of 4.1 at 4.4 eV, 4.1 at 5.1 eV, 4.7 at 7.0 eV and 4.1 at 8.2 eV.", "Sunlight (AM1.5G) offers 1.8 mA/cm² above the band gap of 3.00 eV, of which a film 500 nm thick on a mirror, with no reflection at its front, absorbs 1.4. With only the radiative loss of a perfect absorber with that gap, a film's efficiency would be 3.5%.", "In a magnet one shift for all transitions is crude, and those within an ion's own shell, which colour many such crystals, are missing. If p, d or f levels of uranium form a band edge, spin–orbit coupling mixes them, which can brighten a weak or forbidden transition, though not one that parity forbids. r²SCAN+U misplaces the f levels of Ce and uranium, so the transitions from or to them are unreliable.", "The remaining notes are on the crystal's structure and ground state.", "The magnetic order is undecided, since the lowest states are too close to rank with confidence."]}, "run_times": {"this_property": ["HSE06 single point with band energies (18 atoms, 32 k-points, bands at 1 k-point, spin-polarised): 93 s on 16 vCPUs (Intel Xeon).", "r²SCAN+U single point with independent-particle optics, 2 runs (18 atoms, 192 k-points, spin-polarised): 64 s (1 k-point for the optics, 84 empty bands) and 15 min (112 empty bands, k·p interpolation between the k-points) on 16 vCPUs (Intel Xeon).", "Together these used 4.7 vCPU-hours."]}}